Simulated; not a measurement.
{"formula": "C16H12CdCl2N4O2", "space_group": "C2/c", "property": "effective masses", "method": {"name": "r²SCAN+rVV10 without spin–orbit coupling or phonons, as the bare bands' conductivity masses, averaged over each edge's carriers at 300 K", "program": "The DFT code and BoltzTraP2 26.3.1"}, "notes": ["A carrier's mass is the harmonic mean over directions.", "The distance to the next band is the least at one k-point, among the states within 0.1 eV of the edge.", "A density-of-states mass gives the effective density of states at 300 K, and can lie under the conductivity mass where a band isn't parabolic.", "Values are capped at 50 mₑ. A heavier mass is only rough, and the interpolation's noise can make it far too light.", "Coordinates of k are in the reciprocal axes of the conventional cell.", "The remaining notes are on the crystal's structure and ground state.", "The gap in r²SCAN+rVV10 is typically 20 to 30% too narrow, by our tests."], "caution": "Some of these results are doubtful; see the notes after them.", "values": {"electron_mass_mₑ": 6.7, "electron_masses_by_direction_mₑ": {"along b": 2.6, "at 3° from the normal to the ab plane": 20, "at 3° from a": "over 50"}, "electron_density_of_states_mass_mₑ": 6.4, "effective_density_of_conduction_states_at_300_K_per_cm3": 4.1e+20, "conduction_bottom_at": "near k = (1, 0.47, 0)", "distance_to_the_next_conduction_band_eV": 0.0, "hole_mass_mₑ": 21, "hole_masses_by_direction_mₑ": {"along b": 14, "at 5° from the normal to the bc plane": 15, "at 5° from c": "over 50"}, "hole_density_of_states_mass_mₑ": 16, "effective_density_of_valence_states_at_300_K_per_cm3": 1.6e+21, "valence_top_at": "near k = (0.67, 0.3, −0.67)", "distance_to_the_next_valence_band_eV": 0.0}, "structure": {"cell": {"a": 28.455, "b": 3.719, "c": 17.629, "beta": 122.49}, "sites": [["Cd", "4e", 0, 0.092, 0.25], ["C", "8f", 0.0786, 0.0026, 0.139], ["C", "8f", 0.0959, 0.1109, 0.5833], ["C", "8f", 0.1137, 0.0401, 0.7322], ["C", "8f", 0.1306, 0.0381, 0.3738], ["C", "8f", 0.1483, 0.2699, 0.6185], ["C", "8f", 0.1672, 0.191, 0.7677], ["C", "8f", 0.1838, 0.3077, 0.7101], ["C", "8f", 0.2044, 0.2233, 0.8641], ["O", "8f", 0.2483, 0.1442, 0.0968], ["N", "8f", 0.0956, 0.0672, 0.2877], ["N", "8f", 0.1829, 0.0927, 0.9127], ["H", "8f", 0.0384, 0.1286, 0.1121], ["H", "8f", 0.0685, 0.0762, 0.5113], ["H", "8f", 0.1178, 0.1205, 0.4191], ["H", "8f", 0.1612, 0.3649, 0.5743], ["H", "8f", 0.2079, 0.1085, 0.9826], ["H", "8f", 0.2246, 0.4287, 0.7392], ["Cl", "8f", 0.0314, 0.4151, 0.8721]], "relaxed_in": "r²SCAN+rVV10", "starting_structure": "a measured one from the Crystallography Open Database"}, "ground_state": {"method": "r²SCAN+rVV10", "program": "dft", "energy_above_hull_meV_per_atom": 180, "magnetic_order": "none"}, "notes_on_the_results": {"notes": ["Electrons, whose edge lies at a point near k = (1, 0.47, 0): 2.65 mₑ along b, 19.9 at 3° from the normal to the ab plane and 53 at 3° from a, with a harmonic mean of 6.72. Their density-of-states mass, with all bands and valleys, is 6.42 mₑ. At the edge's own wavevector, the next band lies 0.03 eV higher. Among the states within 0.1 eV of the edge, that vertical distance falls to zero.", "Holes, whose edge lies at a point near k = (0.67, 0.3, −0.67): 14.2 mₑ along b, 14.9 at 5° from the normal to the bc plane and 370 at 5° from c, with a harmonic mean of 21.4. Their density-of-states mass, with all bands and valleys, is 16.2 mₑ. At the edge's own wavevector, the next band lies 0.03 eV lower. Among the states within 0.1 eV of the edge, that vertical distance falls to zero."], "on_the_method": {"known_error": "We have no test on bands as narrow as its electrons' and holes', whose masses depend strongly on the functional, and whose real carriers often hop as small polarons."}}, "run_times": {"this_property": ["r²SCAN+rVV10 single point with band energies, 6 runs (74 atoms, 20 k-points): from 12 s (bands at 2 k-points) to 3.1 min (bands at 320 k-points) on 16 vCPUs (AMD EPYC), summing to 6.6 min.", "BoltzTraP2, band interpolation and Boltzmann transport (74 atoms, 14 bands, 209 irreducible k-points): 5 s on 4 vCPUs (AMD EPYC).", "Together these used 1.8 vCPU-hours."]}}